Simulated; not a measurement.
{"formula": "YCoGa6", "space_group": "P4/mmm", "property": "Bader charges", "method": {"name": "r²SCAN, with Bader's analysis of the density", "program": "our DFT code", "known_error": "In our tests on over 100 crystals, our DFT code's and VASP's mean charges of an element differed by 0.01 e in the median, and by about 0.3 e at most, in perchlorates, where our DFT code's match a calculation with all the electrons."}, "notes": ["Sites are numbered by element in the order of the structure's list, and are given only where an element's atoms differ by 0.05 e or more.", "A Bader charge is not an oxidation state: in a salt it's usually smaller, and in an alloy it also counts how the atoms share the space.", "Our own script averages the atoms' charges, and gives any maximum of the density on a bond between two like atoms of a non-metal or metalloid to those atoms.", "Electrons between the atoms, as in an electride, count as an atom's unless the density has a maximum there.", "The remaining notes are on the crystal's structure and ground state.", "r²SCAN puts the magnetic metals Cr, Fe and Co too low in energy beside many of their compounds, so one that has been made can seem unstable, most of all where that element is among its competing phases."], "values": {"mean_charges_e": {"Y": 1.64, "Co": -0.58, "Ga": -0.18}, "charges_of_unlike_sites_e": {"Ga1": -0.74, "Ga2": 0.1}, "mean_basin_volumes_Å3": {"Y": 16.9, "Co": 14.1, "Ga": 17.7}}, "structure": {"cell": {"a": 4.098, "c": 8.171}, "sites": [["Y", "1a", 0, 0, 0], ["Co", "1b", 0, 0, 0.5], ["Ga", "2h", 0.5, 0.5, 0.1459], ["Ga", "4i", 0, 0.5, 0.3395]], "relaxed_in": "r²SCAN", "starting_structure": "a calculated one from the Alexandria database"}, "ground_state": {"method": "r²SCAN", "program": "our DFT code", "energy_above_hull_meV_per_atom": 38, "magnetic_order": "none"}, "run_times": {"this_property": ["Our DFT code, r²SCAN single point with Bader charges (8 atoms, 648 k-points): 24 s on 4 vCPUs (AMD EPYC)."]}}